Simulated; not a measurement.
{"formula": "CsRbPb2F6", "space_group": "Amm2", "property": "refractive index and optical absorption", "method": {"name": "r²SCAN with spin–orbit coupling, by independent particles, with the shift that would give HSE06's gap without the coupling, and without excitons, local fields or phonons", "program": "dft", "known_error": "In our tests it missed 15 measured gaps of compounds of Tl, Pb or Bi by 0.4 eV on average, mostly too low, and eight refractive indices were 4% too high."}, "notes": ["Each transition is smeared by 0.1 eV, which limits how well an onset is placed.", "In our tests on five halides of Tl or Pb, HSE06's gap with the coupling was 0.4 to 1.0 eV narrower than the measured one.", "The remaining notes are on the crystal's structure and ground state.", "Without spin–orbit coupling, the gap in r²SCAN of a halide of Tl or Pb is typically about 10% too narrow.", "With spin–orbit coupling a gap in r²SCAN is usually too narrow, so it needn't be nearer the real one than the gap without."], "caution": "The crystal's structure or ground state is in some doubt; see the notes after the results.", "structure": {"cell": {"a": 4.765, "b": 9.243, "c": 9.927}, "sites": [["Cs", "2a", 0, 0, 0], ["Rb", "2a", 0, 0, 0.436], ["Pb", "4e", 0.5, 0.24, 0.7311], ["F", "2b", 0.5, 0, 0.2087], ["F", "2b", 0.5, 0, 0.8261], ["F", "4d", 0, 0.2375, 0.2581], ["F", "4e", 0.5, 0.198, 0.4499]], "relaxed_in": "r²SCAN", "starting_structure": "a calculated one, made by putting other elements into a structure from the Materials Project or the Crystallography Open Database and relaxing it with the learned potential PET-OMat"}, "values": {"refractive_index_at_long_wavelengths": 1.68, "electronic_permittivity": 2.81, "refractive_index_at_589_nm": 1.71, "refractive_index_at_589_nm_by_polarisation": {"along a": 1.73, "along b": 1.71, "along c": 1.7}, "birefringence_at_long_wavelengths": 0.023, "birefringence_at_589_nm": 0.029, "abbe_number": 25, "onset_of_direct_absorption_at_1_per_μm_eV": 4.05, "onset_above_band_gap_eV": 0.0, "onset_of_direct_absorption_at_10_per_μm_eV": 4.86, "direct_absorption_at_589_nm_per_μm": 0, "efficiency_of_an_ideal_solar_cell_0.5_μm_thick_by_direct_absorption_percent": 0.0}, "ground_state": {"method": "r²SCAN", "program": "dft", "energy_above_hull_meV_per_atom": 16, "magnetic_order": "none"}, "notes_on_the_results": {"notes": ["Every transition is moved up by 0.65 eV, which without the coupling would make the least direct gap 4.81 eV, as in HSE06. The coupling narrows r²SCAN's least direct gap by 0.76 eV, to 3.39 eV, which the shift makes 4.04 eV. It narrows r²SCAN's band gap by 0.57 eV, and the same change turns the 4.61 eV in HSE06 into 4.04 eV.", "The polarisations' onsets lie close together: their spread, from where one reaches 1 per μm to where all do, is 0.03 eV.", "Up to 11 eV, the mean ε₂, smoothed by 0.1 eV, has peaks of 2.9 at 5.8 eV and 2.0 at 7.7 eV.", "Without the coupling, by the same functional and shift, absorption would reach 1 per μm at 4.94 eV, which is 0.33 eV above its band gap of 4.61 eV; the spread between polarisations would be 0.47 eV; the index at 589 nm would be 1.68; the Abbe number would be 31.0; a film's efficiency would be 0.0%.", "The remaining notes are on the crystal's structure and ground state.", "The crystal's relaxation moved far from the starting structure."]}, "run_times": {"this_property": ["r²SCAN single point (10 atoms, 48 k-points): 11 s on 4 vCPUs (Intel Xeon).", "HSE06 single point with band energies (10 atoms, 36 k-points, bands at 4 k-points): 16 s on 16 vCPUs (Intel Xeon).", "r²SCAN+SOC single point with band energies (10 atoms, 48 k-points, with a search for the band edges over many further k-points): 18 s on 16 vCPUs (Intel Xeon).", "r²SCAN+SOC single point with independent-particle optics (10 atoms, 54 k-points, 3,456-point k-mesh for the optics, 172 bands): 6.6 min on 16 vCPUs (Intel Xeon).", "r²SCAN single point with independent-particle optics (10 atoms, 54 k-points, 3,456-point k-mesh for the optics, 86 bands): 65 s on 16 vCPUs (AMD EPYC).", "r²SCAN single point with independent-particle optics (10 atoms, 72 k-points, 36-point k-mesh for the optics, 86 bands, k·p interpolation between the k-points): 93 s on 4 vCPUs (Intel Xeon).", "Together these used 2.3 vCPU-hours."]}}